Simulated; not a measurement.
{"formula": "La2EuGe2S8", "space_group": "Cc", "property": "electric field gradients and quadrupole couplings", "method": {"name": "r²SCAN+rVV10", "program": "dft", "known_error": "In our tests on 74 crystals, none a known magnet or with a U, 83 quadrupole couplings lay typically 10% from the measured ones, but small ones can be far off, and in four salts with nearly degenerate d orbitals Fe's Mössbauer splittings were mostly 1.6 to 3 times too large."}, "notes": ["The gradients are for atoms at rest. Vzz is the tensor's principal value of largest size. A coupling is the size of eQVzz/h, for the isotope's tabulated quadrupole moment Q (Stone, IAEA, INDC(NDS)-0833, 2021). A site's number counts its element's sites in the structure's order.", "Spin–orbit coupling is left out, which can move the gradients at and beside Eu. In our tests it moved some heavy elements' by next to nothing, and Bi's in Bi₂Se₃ by over half.", "We haven't compared a gradient at Eu with measurement, so the known error doesn't cover it.", "The gradients are those of the magnetic state, whose order, uneven filling of the orbitals or slight distortion can give a site a gradient or an asymmetry that the structure's symmetry forbids. Where it makes a site's atoms differ, the largest is given. An NQR line leaves out the hyperfine field of that order, which would split it.", "The remaining notes are on the crystal's structure and ground state.", "r²SCAN can make the volume of a compound of divalent Eu 5% too small.", "r²SCAN puts europium's filled 4f states too high, so the real gap may be much wider than r²SCAN's.", "r²SCAN+rVV10 can choose the wrong magnetic order, or give one to a crystal that really has none."], "caution": "The crystal's structure or ground state is in some doubt; see the notes after the results.", "values": {"sites": {"La1": {"Vzz_1e21_V_per_m2": -11.4, "asymmetry": 0.65, "Vzz_axis": "at 31° to its shortest bond (to S)", "isotope": "139La", "quadrupole_coupling_size_MHz": 56.8, "highest_NQR_line_MHz": 11.6}, "La2": {"Vzz_1e21_V_per_m2": -11.8, "asymmetry": 0.77, "Vzz_axis": "at 36° to its shortest bond (to S)", "isotope": "139La", "quadrupole_coupling_size_MHz": 58.8, "highest_NQR_line_MHz": 11.8}, "Eu": {"Vzz_1e21_V_per_m2": -11.0, "asymmetry": 0.47, "isotope": "151Eu", "quadrupole_coupling_size_MHz": 241, "highest_NQR_line_MHz": 69.6}, "Ge1": {"Vzz_1e21_V_per_m2": -1.58, "asymmetry": 0.3, "isotope": "73Ge", "quadrupole_coupling_size_MHz": 7.51, "highest_NQR_line_MHz": 1.24}, "Ge2": {"Vzz_1e21_V_per_m2": -2.57, "asymmetry": 0.66, "isotope": "73Ge", "quadrupole_coupling_size_MHz": 12.2, "highest_NQR_line_MHz": 1.96}, "S1": {"Vzz_1e21_V_per_m2": 12.4, "asymmetry": 0.21, "isotope": "33S", "quadrupole_coupling_size_MHz": 20.8, "highest_NQR_line_MHz": 10.5}, "S2": {"Vzz_1e21_V_per_m2": 13.8, "asymmetry": 0.22, "isotope": "33S", "quadrupole_coupling_size_MHz": 23.1, "highest_NQR_line_MHz": 11.6}, "S3": {"Vzz_1e21_V_per_m2": 13.0, "asymmetry": 0.17, "isotope": "33S", "quadrupole_coupling_size_MHz": 21.9, "highest_NQR_line_MHz": 11.0}, "S4": {"Vzz_1e21_V_per_m2": 12.0, "asymmetry": 0.1, "isotope": "33S", "quadrupole_coupling_size_MHz": 20.1, "highest_NQR_line_MHz": 10.1}, "S5": {"Vzz_1e21_V_per_m2": 12.1, "asymmetry": 0.12, "isotope": "33S", "quadrupole_coupling_size_MHz": 20.2, "highest_NQR_line_MHz": 10.1}, "S6": {"Vzz_1e21_V_per_m2": 13.6, "asymmetry": 0.23, "isotope": "33S", "quadrupole_coupling_size_MHz": 22.8, "highest_NQR_line_MHz": 11.5}, "S7": {"Vzz_1e21_V_per_m2": 14.4, "asymmetry": 0.25, "isotope": "33S", "quadrupole_coupling_size_MHz": 24.2, "highest_NQR_line_MHz": 12.2}, "S8": {"Vzz_1e21_V_per_m2": 13.5, "asymmetry": 0.25, "isotope": "33S", "quadrupole_coupling_size_MHz": 22.6, "highest_NQR_line_MHz": 11.4}}}, "structure": {"cell": {"a": 15.579, "b": 9.071, "c": 10.372, "beta": 119.22}, "sites": [["La", "4a", 0, 0.0629, 0], ["La", "4a", 0.1571, 0.4059, 0.5036], ["Eu", "4a", 0.335, 0.082, 0.0092], ["Ge", "4a", 0.0896, 0.2566, 0.7736], ["Ge", "4a", 0.4101, 0.255, 0.7343], ["S", "4a", 0.0604, 0.153, 0.3129], ["S", "4a", 0.0856, 0.4869, 0.7011], ["S", "4a", 0.1686, 0.1206, 0.6873], ["S", "4a", 0.1672, 0.2528, 0.0195], ["S", "4a", 0.3299, 0.2562, 0.4882], ["S", "4a", 0.3282, 0.4001, 0.8071], ["S", "4a", 0.4265, 0.0335, 0.8267], ["S", "4a", 0.4411, 0.3349, 0.1888]], "relaxed_in": "r²SCAN+rVV10", "starting_structure": "a guess, made by putting other elements into another crystal's structure, and relaxing or resizing it with learned potentials"}, "ground_state": {"method": "r²SCAN+rVV10", "program": "dft", "energy_above_hull_meV_per_atom": 0, "magnetic_order": "ferromagnetic", "kind_of_order_is_decided_in_this_method": false}, "notes_on_the_results": {"notes": ["The remaining notes are on the crystal's structure and ground state.", "The magnetic order is undecided, since the lowest states are too close to rank with confidence."]}, "run_times": {"this_property": ["r²SCAN+rVV10 single point with electric field gradients (26 atoms, 4×4×4 k-mesh, spin-polarised): 4.6 min on 16 vCPUs (Intel Xeon)."]}}